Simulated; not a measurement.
{"series": "CHCCC* → CHC* + C2*, on the clean faces of conductors", "what_changes": "the face", "about": "These values are gathered from the members' own records, and the series may have further members that aren't given here. A pair of members is compared in the methods that have both. The methods disagree on it if two put it in opposite orders, each by more than any stated margin, and it's otherwise too close to tell if one is within that margin. Signs are counted likewise. A percentage is null where the mean size is within the margin. Agreement between methods doesn't show that they're right.", "quantities": [{"quantity": "the reaction's energy, in eV", "methods_and_checks": ["Plane-wave PAW DFT. rev-vdW-DF2 made the structures and vibrations, from starts that learned potentials proposed, and r²SCAN+rVV10, optB88-vdW and RPBE are single points on those structures. optB88-vdW is close kin to rev-vdW-DF2, so their agreement shows little, and RPBE has no dispersion, so it binds large fragments too weakly. A star marks what is adsorbed. Each fragment is alone in its cell on a clean face, where a film that grows is crowded and rough. Energies are electronic, with no zero-point energy unless they say so. Against 9 binding energies of H, O and small molecules on Ru, Rh and Ir, derived from measurements, the mean absolute error was 0.33 eV (29% of the mean size) in rev-vdW-DF2, 0.49 (43%) in r²SCAN+rVV10, 0.33 (29%) in optB88-vdW and 0.29 (25%) in RPBE. In rev-vdW-DF2, all of them were too strong. RPBE's error is mostly that of NH₃ and two alkanes, which it binds too weakly or not at all. In rev-vdW-DF2, 7 differences between them of over 0.2 eV (0.61 on average) were 25% off, and 100% had the right sign. So rev-vdW-DF2 missed our pass mark (0.2 eV and 25%, with differences under 50% off and 85% right in sign). Trends between faces are barely tested. No measured case had a halogen, a precursor or a large ligand, or was on Mo or a compound."], "members": [{"member": "Al₃Ta(110)", "rev-vdW-DF2": 0.51, "r²SCAN+rVV10": 0.61, "optB88-vdW": 0.55, "RPBE": 0.46}, {"member": "Mo(110)", "rev-vdW-DF2": -0.93, "r²SCAN+rVV10": -1.02, "optB88-vdW": -0.99, "RPBE": -0.98}, {"member": "Mo(321)", "rev-vdW-DF2": -0.75, "r²SCAN+rVV10": -0.92, "optB88-vdW": -0.83, "RPBE": -0.84}, {"member": "Ru(0001)", "rev-vdW-DF2": -0.2, "r²SCAN+rVV10": -0.32, "optB88-vdW": -0.15, "RPBE": -0.18}], "agreement": {"margin": 0.05, "all methods but RPBE": {"on_each_member's_sign": {"agree": 4, "disagree": 0}, "on_each_pair's_order": {"agree": 6, "disagree": 0}}, "all methods": {"on_each_member's_sign": {"agree": 4, "disagree": 0}, "on_each_pair's_order": {"agree": 6, "disagree": 0}}, "r²SCAN+rVV10 against rev-vdW-DF2": {"on_each_member's_sign": {"agree": 4, "disagree": 0}, "on_each_pair's_order": {"agree": 6, "disagree": 0}, "mean_difference": -0.07, "mean_absolute_difference_as_percent_of_the_mean_size": 20.1, "mean_absolute_difference_in_changes_between_members_as_percent_of_their_mean_size": 17.2}, "optB88-vdW against rev-vdW-DF2": {"on_each_member's_sign": {"agree": 4, "disagree": 0}, "on_each_pair's_order": {"agree": 6, "disagree": 0}, "mean_difference": -0.0125, "mean_absolute_difference_as_percent_of_the_mean_size": 9.6, "mean_absolute_difference_in_changes_between_members_as_percent_of_their_mean_size": 10.1}, "RPBE against rev-vdW-DF2": {"on_each_member's_sign": {"agree": 4, "disagree": 0}, "on_each_pair's_order": {"agree": 6, "disagree": 0}, "mean_difference": -0.0425, "mean_absolute_difference_as_percent_of_the_mean_size": 8.8, "mean_absolute_difference_in_changes_between_members_as_percent_of_their_mean_size": 6.8}}}, {"quantity": "the barrier, as the rise from the reactants to the highest of them, the top and the products, in eV", "methods_and_checks": ["Plane-wave PAW DFT. rev-vdW-DF2 made the structures and vibrations, from starts that learned potentials proposed, and r²SCAN+rVV10, optB88-vdW and RPBE are single points on those structures. optB88-vdW is close kin to rev-vdW-DF2, so their agreement shows little, and RPBE has no dispersion, so it binds large fragments too weakly. A star marks what is adsorbed. Each fragment is alone in its cell on a clean face, where a film that grows is crowded and rough. Energies are electronic, with no zero-point energy unless they say so. Against 15 barriers of small molecules on Ru, Rh, Ir and NiAl, derived from measurements (three are those of functionals that match molecular beams, one of them RPBE), the mean absolute error was 0.41 eV (46% of the mean size) in rev-vdW-DF2, 0.50 (55%) in r²SCAN+rVV10, 0.35 (39%) in optB88-vdW and 0.16 (18%) in RPBE. On average rev-vdW-DF2 put the 7 from the gas 0.56 eV (77%) too low, the 5 splittings on the surface 0.29 eV (31%) too low and the 3 recombinations 0.28 eV (22%) too high. In rev-vdW-DF2, 29 differences between them of over 0.2 eV (0.87 on average) were 58% off, and 86% had the right sign. So rev-vdW-DF2 missed our pass mark (0.2 eV and 25%, with differences under 50% off and 85% right in sign). RPBE met it. Trends between faces are barely tested. No measured case had a halogen, a precursor or a large ligand, or was on Mo or a silicide."], "members": [{"member": "Al₃Ta(110)", "rev-vdW-DF2": 1.63, "r²SCAN+rVV10": 1.77, "optB88-vdW": 1.7, "RPBE": 1.86}, {"member": "Mo(110)", "rev-vdW-DF2": 0.56, "r²SCAN+rVV10": 0.61, "optB88-vdW": 0.56, "RPBE": 0.57}, {"member": "Mo(321)", "rev-vdW-DF2": 0.38, "r²SCAN+rVV10": 0.38, "optB88-vdW": 0.37, "RPBE": 0.39}, {"member": "Ru(0001)", "rev-vdW-DF2": 1.25, "r²SCAN+rVV10": 1.27, "optB88-vdW": 1.34, "RPBE": 1.29}], "agreement": {"margin": 0.05, "all methods but RPBE": {"on_each_member's_sign": {"agree": 4, "disagree": 0}, "on_each_pair's_order": {"agree": 6, "disagree": 0}}, "all methods": {"on_each_member's_sign": {"agree": 4, "disagree": 0}, "on_each_pair's_order": {"agree": 6, "disagree": 0}}, "r²SCAN+rVV10 against rev-vdW-DF2": {"on_each_member's_sign": {"agree": 4, "disagree": 0}, "on_each_pair's_order": {"agree": 6, "disagree": 0}, "mean_difference": 0.0525, "mean_absolute_difference_as_percent_of_the_mean_size": 5.5, "mean_absolute_difference_in_changes_between_members_as_percent_of_their_mean_size": 10.1}, "optB88-vdW against rev-vdW-DF2": {"on_each_member's_sign": {"agree": 4, "disagree": 0}, "on_each_pair's_order": {"agree": 6, "disagree": 0}, "mean_difference": 0.0375, "mean_absolute_difference_as_percent_of_the_mean_size": 4.5, "mean_absolute_difference_in_changes_between_members_as_percent_of_their_mean_size": 8.3}, "RPBE against rev-vdW-DF2": {"on_each_member's_sign": {"agree": 4, "disagree": 0}, "on_each_pair's_order": {"agree": 6, "disagree": 0}, "mean_difference": 0.0725, "mean_absolute_difference_as_percent_of_the_mean_size": 7.6, "mean_absolute_difference_in_changes_between_members_as_percent_of_their_mean_size": 15.5}}}]}